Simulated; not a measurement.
{"material": "amorphous Ta₄₈Hf₄₀Si₁₂ oxide", "nominal_atomic_percent": {"Hf": 12.35, "O": 69.14, "Si": 3.7, "Ta": 14.81}, "how_its_cells_were_made": "The learned potential PET-MAD-S 1.6 cooled 6 melts of about 99 atoms (starting temperature 4300 to 4500 K) at 94 to 99 K/ps, with its pressure corrected to DFT's, to 45% of their starting temperature, and then to 300 K in a few ps. VASP, in r²SCAN+rVV10 without spin, then relaxed each glass's atoms and volume at 0 K. Springs kept the hot anions from pairing. So fast a quench leaves more disorder than a real glass has, and the composition may really crystallise or unmix.", "cells": 6, "density": {"method": "The volume that VASP's r²SCAN+rVV10 gave after the learned potential's quench.", "known_error": "It was 4% from the measured density (root mean square) in 45 oxide glasses and dense films.", "g_per_cm3": 7.48}, "thermal_conductivity": {"method": "Calculated by the harmonic theory of Allen and Feldman, in r²SCAN+rVV10 without spin, by our plane-wave PAW DFT code. That relaxed each cell's atoms again at its volume, to 0.003 eV/Å, and found its force constants by perturbation theory, at 500 eV and Γ. They were interpolated to 4×4×4 wavevectors, with the long-ranged forces of the Born charges. A mode's diffusivity sums its couplings to the others by the heat flux, and we gave that sum's delta function a Gaussian's standard deviation of 1.1 to 1.2 meV, which is four spacings of the lower half of the modes. The modes have Bose–Einstein statistics, and the structure is frozen at every temperature. Anharmonicity, the long free paths of sound waves, any electrons' heat and a film's interfaces are left out.", "known_error": "It usually reads low, and it failed its check on films. For about 55 bulk oxide glasses at room temperature, it gave a median 0.8 of the measured value, and 0.65 to 1.1 for eight in ten. About a quarter of those were measured as diffusivities, which we multiplied by our own heat capacities. For 19 oxide and nitride films the median was 0.8 too, but that range was 0.5 to 1.6, and it predicted the changes between one laboratory's films no better than assuming none. In–Zn and In–Ga–Zn oxides read 0.45 to 0.75, and no oxide of Hf or Zr could be checked. Other temperatures are nearly unchecked, and the cold values can be much lower still, as Si₃N₄'s was at 100 K.", "numerical_tests": "In tests on three to fourteen oxide cells each, other k-points, a higher cutoff or HSE06 moved the value at 300 K by under 2%. Twice the atoms moved Al₂O₃'s by 2%, and SiO₂'s by −1 ± 8%. VASP's force constants, with our own sum, agreed within 3% in two cells.", "cautions": ["Some of these results are doubtful; see the notes after them."], "at_300_k_w_per_m_k": 0.66, "its_standard_error_over_the_cells": 0.01, "by_cell_at_300_k_w_per_m_k": {"1": 0.658, "2": 0.692, "3": 0.655, "4": 0.695, "5": 0.66, "6": 0.599}, "thermal_diffusivity_at_300_k_mm2_per_s": 0.297, "by_temperature_w_per_m_k": {"100 K": 0.339, "150 K": 0.456, "200 K": 0.544, "250 K": 0.61, "300 K": 0.66, "400 K": 0.726, "500 K": 0.765, "600 K": 0.79}, "notes_on_the_results": {"cautions": ["In cell 3, some interpolated modes away from Γ are imaginary, and are left out."]}}, "minimum_thermal_conductivity": {"method": "Cahill and Pohl's formula, for comparison, with the speeds of sound from Voigt's averages of VASP's r²SCAN+rVV10 elastic constants. For those a learned potential proposed how the ions follow a strain.", "known_error": "For about 75 oxides and nitrides, the value at 300 K was a median 1.0 times the measured one, and 0.7 to 1.6 for eight in ten. Such cells' Young's moduli average about a fifth under the measured ones, so the speeds are probably a tenth low.", "longitudinal_and_transverse_speeds_km_per_s": [4.18, 2.29], "at_300_k_w_per_m_k": 0.79, "at_high_temperature_w_per_m_k": 0.86}, "thermodynamics": {"method": "Our harmonic sums over the same r²SCAN+rVV10 modes of our DFT code, at constant volume.", "known_error": "They weren't checked against measurements. They leave out anharmonicity, expansion, the glass transition and the configurational entropy.", "heat_capacity_j_per_g_k": {"100 K": 0.127, "150 K": 0.186, "200 K": 0.233, "250 K": 0.27, "300 K": 0.297, "400 K": 0.334, "500 K": 0.357, "600 K": 0.371}, "vibrational_entropy_at_300_k_j_per_k_and_mole_of_atoms": 19.7, "zero_point_energy_mev_per_atom": 74.2}, "vibrations": {"method": "Our sums over the same harmonic r²SCAN+rVV10 modes and Allen–Feldman diffusivities of our DFT code, with the cells pooled. A participation ratio is 1 where all atoms share a mode's energy equally.", "known_error": "They weren't checked against measurements. In four cells of various glasses, VASP's wavenumbers agreed within about 5 cm⁻¹ (root mean square). So small a cell describes the lowest band poorly, and overstates a localised mode's participation ratio.", "columns": ["per cent of the modes", "their mean diffusivity in mm²/s", "per cent of the conductivity at 300 K", "their mean participation ratio at Γ", "per cent of the infrared intensity at Γ, by the Born charges of every cell"], "by_wavenumber_per_cm": {"0 to 100": [10.4, 0.501, 24.0, 0.24, 0.6], "100 to 200": [17.9, 0.32, 25.4, 0.33, 3.3], "200 to 300": [14.9, 0.251, 15.5, 0.36, 10.0], "300 to 400": [13.0, 0.253, 12.1, 0.32, 16.1], "400 to 500": [12.0, 0.222, 8.5, 0.27, 15.5], "500 to 600": [9.3, 0.221, 5.5, 0.21, 15.1], "600 to 700": [7.9, 0.231, 4.0, 0.19, 14.4], "700 to 800": [4.8, 0.315, 2.7, 0.22, 9.8], "800 to 900": [4.4, 0.258, 1.6, 0.16, 6.3], "900 to 1000": [3.4, 0.161, 0.6, 0.11, 4.6], "1000 to 1100": [1.8, 0.125, 0.2, 0.05, 3.9], "1100 to 1200": [0.2, 0.053, 0.0, 0.03, 0.2], "1200 to 1300": [0.1, 0.016, 0.0, 0.02, 0.2]}}, "dielectric_response": {"method": "Perturbation theory in r²SCAN+rVV10 by our DFT code, on a shifted 2×2×2 mesh, with the ions' part from the harmonic modes at Γ. One soft mode can dominate that part in a cell, so these are medians over every cell.", "known_error": "These weren't themselves checked against measurements. In 356 oxide cells both constants were a median 2% above those of a method in VASP, whose static constant erred by about 25% against measured oxides. That one was 1.6 to 1.8 times too high for five of nine films with much La or Zr, and only 0.4 to 0.6 of the four highest measured constants, those of Nb₂O₅, SrTa₂O₆, LaLuO₃ and a bismuth borate.", "electronic_dielectric_constant": 3.92, "static_dielectric_constant": 15.1, "mean_born_charges_e": {"Hf": 5.05, "O": -2.32, "Si": 3.85, "Ta": 5.68}}, "run_times": ["r²SCAN+rVV10 relaxation, perturbation theory with a field and Allen–Feldman sums in our DFT code, 6 runs (97 to 104 atoms): 558 to 798 s each on 16 vCPUs (AMD EPYC)."]}